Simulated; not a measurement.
{"formula": "BaAs2O6", "space_group": "C2/c", "property": "band gap under pressure", "method": {"name": "r²SCAN, from cells of slightly less and more volume with the shape and atoms relaxed, at 0 K", "program": "dft", "known_error": "In our tests of r²SCAN on nine mostly stiff crystals without moments, the gap's dE/d ln V was on average 1.0 eV from the measured one and its dE/dP 7 meV per GPa, though a soft crystal's error per GPa can be many times that."}, "notes": ["The remaining notes are on the crystal's structure and ground state.", "A real form can lie above another if it is made at high pressure or temperature. DFT can also misrank two forms, as r²SCAN puts rutile above anatase, and hcp Co above bcc.", "The gap in r²SCAN is typically 20 to 30% too narrow, by our tests."], "structure": {"cell": {"a": 7.358, "b": 17.848, "c": 4.991, "beta": 128.47}, "sites": [["Ba", "4e", 0, 0.1442, 0.25], ["As", "4e", 0, 0.5344, 0.25], ["As", "4e", 0, 0.6878, 0.25], ["O", "8f", 0.1443, 0.2678, 0.6459], ["O", "8f", 0.1776, 0.4695, 0.6059], ["O", "8f", 0.1834, 0.3844, 0.0374]], "relaxed_in": "r²SCAN", "starting_structure": "a calculated one from the Materials Project"}, "values": {"gap_slope_with_pressure_meV_per_GPa": 27.3, "gap_slope_with_log_volume_eV": -1.8, "least_direct_gap_slope_with_log_volume_eV": -1.8, "hydrostatic_bulk_modulus_GPa": 65.8}, "ground_state": {"method": "r²SCAN", "program": "dft", "energy_above_hull_meV_per_atom": 10, "band_gap_eV": 3.85, "magnetic_order": "none"}, "notes_on_the_results": {"notes": ["With 2% less and more volume (steps of 0.02 in ln V), and the shape and atoms relaxed, the pressure changes by +1.40 and −1.23 GPa, which is a bulk modulus of 65.8 GPa. Each 1% of volume changes a by 0.34%, b by 0.26% and c by 0.18%, and the angles too.", "The r²SCAN gap changes by +38 meV when squeezed and by −34 meV when stretched, so dE/d ln V is −1.80 eV and dE/dP is 27.3 meV per GPa.", "The gap stays direct, so the least direct gap has nearly the same slope.", "The remaining notes are on the crystal's structure and ground state.", "The crystal lies 10 meV per atom above another structure of this formula, one built by analogy with a form of SrAs₂O₆, in space group P6_3/mcm."]}, "run_times": {"this_property": ["r²SCAN relaxation in a fixed cell, 7 runs (18 atoms, 180 k-points): from 15 s (3 steps) to 31 s (6 steps) on 16 vCPUs (AMD EPYC), summing to 2.8 min.", "r²SCAN single point with band energies, 3 runs (18 atoms, bands at 30 k-points): from 16 s (36 k-points) to 17 s (40 k-points) on 4 vCPUs (AMD EPYC), summing to 49 s.", "Together these used 48 vCPU-minutes."]}}